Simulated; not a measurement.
{"formula": "KAgFeCl5", "space_group": "C2/c", "property": "Bader charges", "method": {"name": "r²SCAN+U+rVV10 (U = 2.5 eV on Fe), with Bader's analysis of the density", "program": "our DFT code", "known_error": "In our tests on over 100 crystals, our DFT code's and VASP's mean charges of an element differed by 0.01 e in the median, and by about 0.3 e at most, in perchlorates, where our DFT code's match a calculation with all the electrons."}, "notes": ["A Bader charge is not an oxidation state: in a salt it's usually smaller, and in an alloy it also counts how the atoms share the space.", "Our own script averages the atoms' charges, and gives any maximum of the density on a bond between two like atoms of a non-metal or metalloid to those atoms.", "The remaining notes are on the crystal's structure and ground state.", "In our tests on five chlorides and bromides, the gap in r²SCAN with a U was up to 1.5 eV too narrow.", "r²SCAN+U+rVV10 can choose the wrong magnetic order, or give one to a crystal that really has none."], "values": {"mean_charges_e": {"K": 0.88, "Ag": 0.62, "Fe": 1.59, "Cl": -0.62}, "mean_basin_volumes_Å3": {"K": 21.5, "Ag": 21.1, "Fe": 11.4, "Cl": 32.7}}, "structure": {"cell": {"a": 8.962, "b": 12.059, "c": 8.653, "beta": 111.29}, "sites": [["K", "4e", 0, 0.3421, 0.25], ["Ag", "4a", 0, 0, 0], ["Fe", "4e", 0, 0.6726, 0.25], ["Cl", "4e", 0, 0.0896, 0.25], ["Cl", "8f", 0.1309, 0.2222, 0.6329], ["Cl", "8f", 0.1639, 0.4338, 0.9489]], "relaxed_in": "r²SCAN+U+rVV10 (U = 2.5 eV on Fe)", "starting_structure": "a calculated one from the Alexandria database"}, "ground_state": {"method": "r²SCAN+U+rVV10", "program": "our DFT code", "energy_above_hull_meV_per_atom": 35, "magnetic_order": "antiferromagnetic"}, "run_times": {"this_property": ["Our DFT code, r²SCAN+U+rVV10 single point with Bader charges (32 atoms, 64 k-points, spin-polarised): 2.1 min on 16 vCPUs (Intel Xeon)."]}}